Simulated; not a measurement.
{"formula": "Na3RuO5", "space_group": "P3_121", "property": "Mössbauer parameters", "of": {"nucleus": "99Ru"}, "method": {"name": "r²SCAN", "program": "dft", "known_error": "In our tests its isomer shifts missed 11 measured ones by 0.06 mm/s on average, of a range of 1.9."}, "notes": ["The parameters are for atoms at rest. Velocities are for the γ ray of 89.4 keV. The coupling is eQVzz, for the excited level's tabulated quadrupole moment Q of +231 mb (Stone, IAEA, INDC(NDS)-0833, 2021).", "The hyperfine field rests on the calculated magnetic order, leaves out its orbital and dipolar parts, which can be as large, and isn't given as a value. In our tests on two oxides, with parallel spins, it was 0.9 and 2.9 times the measured one.", "The isomer shift is against Ru metal, from the density at the nucleus by a straight line that is fitted to the measured shifts of 11 sites. Four of those are complex ions, which we calculated in salts of our own choice. We haven't compared this nucleus's calculated couplings with measured ones.", "The gradients are those of the magnetic state, whose order, uneven filling of the orbitals or slight distortion can give a site a gradient or an asymmetry that the structure's symmetry forbids.", "The gradient at Ru depends on how its open d shell is filled, which spin–orbit coupling, left out here, can change. In our tests on four salts of Fe with nearly degenerate d orbitals, the splittings were mostly 1.6 to 3 times too large.", "The remaining notes are on the crystal's structure and ground state.", "r²SCAN can choose the wrong magnetic order, or give one to a crystal that really has none."], "caution": "The crystal's structure or ground state is in some doubt; see the notes after the results.", "values": {"sites": {"Ru": {"isomer_shift_mm_per_s": 0.67, "quadrupole_coupling_mm_per_s": 1.98, "Vzz_1e21_V_per_m2": 25.5, "asymmetry": 0.72, "Vzz_axis": "at right angles to c (towards a neighbouring O)", "contact_hyperfine_field_T": null}}}, "structure": {"cell": {"a": 5.485, "c": 13.36}, "sites": [["Na", "3a", 0.2701, 0, "1/3"], ["Na", "6c", 0.095, 0.3842, 0.919], ["Ru", "3b", 0.3913, 0, "5/6"], ["O", "3b", 0.7092, 0, "5/6"], ["O", "6c", 0.1665, 0.8373, 0.9408], ["O", "6c", 0.1683, 0.6622, 0.7693]], "relaxed_in": "r²SCAN", "starting_structure": "a guess, made by putting other elements into another crystal's structure, and relaxing or resizing it with learned potentials"}, "ground_state": {"method": "r²SCAN", "program": "dft", "energy_above_hull_meV_per_atom": 20, "magnetic_order": "antiferromagnetic"}, "notes_on_the_results": {"notes": ["At Ru the calculation gives a contact hyperfine field of size 15.2 T.", "By Löwdin's projections, Ru's d orbitals hold 5.88 electrons, and dxy + dx²−y² − (dxz + dyz)/2 − dz² is +0.30, with z along the axis of Vzz. These counts move charge from anions to cations, so they compare only between sites with like neighbours, and to about 0.03 electron. A positive imbalance makes Vzz more positive, but uneven p orbitals, which aren't counted, often outweigh it.", "The remaining notes are on the crystal's structure and ground state.", "Without a U, the gap in r²SCAN of a compound with moments on an open d shell can be several times too narrow.", "The ground state leaves out spin–orbit coupling, which is strong on Ru, and can change or remove the moments, and with them the order and any gap."]}, "run_times": {"this_property": ["r²SCAN single point with electric field gradients (54 atoms, 98 k-points, spin-polarised): 1.9 min on 16 vCPUs (Intel Xeon).", "r²SCAN single point (54 atoms, 98 k-points, spin-polarised): 1.9 min on 16 vCPUs (Intel Xeon).", "Together these used 61 vCPU-minutes."]}}